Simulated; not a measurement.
{"formula": "Te3Cl2", "space_group": "P2_1/c", "property": "effective masses", "method": {"name": "r²SCAN+rVV10 without spin–orbit coupling or phonons, as the bare bands' conductivity masses, averaged over each edge's carriers at 300 K", "program": "The DFT code and BoltzTraP2 26.3.1", "known_error": "In our tests against HSE06 with spin–orbit coupling, r²SCAN's mean masses were 8% off for the electrons of 12 semiconductors and 13% off for the holes of nine, which were mostly too light."}, "notes": ["A carrier's mass is the harmonic mean over directions.", "The distance to the next band is the least at one k-point, among the states within 0.1 eV of the edge.", "Spin–orbit coupling on its heavy atoms can change the masses markedly.", "Coordinates of k are in the reciprocal axes of the conventional cell.", "The remaining notes are on the crystal's structure and ground state.", "The gap in r²SCAN+rVV10 is typically 20 to 30% too narrow, by our tests."], "structure": {"cell": {"a": 7.111, "b": 8.686, "c": 11.315, "beta": 117.98}, "sites": [["Te", "4e", 0.0096, 0.2462, 0.415], ["Te", "4e", 0.3005, 0.6595, 0.3547], ["Te", "4e", 0.3063, 0.1469, 0.8295], ["Cl", "4e", 0.2188, 0.5128, 0.6683], ["Cl", "4e", 0.2432, 0.0094, 0.4857]], "relaxed_in": "r²SCAN+rVV10", "starting_structure": "a measured one from the Crystallography Open Database"}, "values": {"electron_mass_mₑ": 1.6, "electron_masses_by_direction_mₑ": {"along b": 1.1, "at 5° from c": 1.9, "at 5° from the normal to the bc plane": 2.6}, "electron_density_of_states_mass_mₑ": 2.8, "effective_density_of_conduction_states_at_300_K_per_cm3": 1.2e+20, "conduction_bottom_at": "near k = (0.33, 0, −0.67)", "distance_to_the_next_conduction_band_eV": 0.05, "hole_mass_mₑ": 1.3, "hole_masses_by_direction_mₑ": {"at 15° from [101]": 0.87, "along b": 1.6, "at 13° from [10−1]": 1.9}, "hole_density_of_states_mass_mₑ": 3.3, "effective_density_of_valence_states_at_300_K_per_cm3": 1.5e+20, "valence_top_at": "near k = (0.5, 0.33, 0)", "distance_to_the_next_valence_band_eV": 0.0}, "ground_state": {"method": "r²SCAN+rVV10", "program": "dft", "energy_above_hull_meV_per_atom": 0, "magnetic_order": "none"}, "run_times": {"this_property": ["r²SCAN+rVV10 single point with band energies, 6 runs (20 atoms, 16 k-points): from 14 s (bands at 32 k-points) to 68 s (bands at 320 k-points) on 16 vCPUs (AMD EPYC), summing to 4.9 min.", "r²SCAN+rVV10 single point with band energies (20 atoms, 16 k-points, bands at 2 k-points): 26 s on 4 vCPUs (AMD EPYC).", "BoltzTraP2, band interpolation and Boltzmann transport (20 atoms, 10 bands, 697 irreducible k-points): 17 s on 4 vCPUs (AMD EPYC).", "Together these used 82 vCPU-minutes."]}}